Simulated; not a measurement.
{"guest": "Sn", "face": "tetragonal WSi₂(112)", "about": "Sn in place of Si, from the face inwards. That bears on whether it gathers at the face of a growing film of WSi2, or is buried in it. The face was cut from the crystal with a = 3.23, c = 7.86 Å, with Si outermost. Its outer atoms shift off their symmetric places, in patterns that lie within 0.02 eV a cell of one another.", "method": "Plane-wave PAW DFT in VASP 6.6.1, with its usual datasets at 450 eV. rev-vdW-DF2 made the structures, from the proposals of the learned potential PET-MAD. RPBE, BEEF-vdW and r²SCAN+rVV10 are single points on those, with all lengths scaled to each one's own lattice. The face is an ideal one, in a small cell with no other defect, and energies are electronic unless they say otherwise. The slab is W20Si48, 10.4 Å thick with its lowest 20 atoms held, in a cell of 0.83 nm² by 24 Å. Its k-mesh is 3×2 shifted for structures and 4×4 shifted for energies, which are extrapolated from a Gaussian smearing of 0.2 eV, and have a dipole correction. The slab's runs have no spin, and each state was tested for a magnet from one start in rev-vdW-DF2. Against rev-vdW-DF2's, lengths are +0.5% in RPBE, +0.0% in BEEF-vdW, -0.6% in r²SCAN+rVV10. The guest is counted from solid α-Sn, and the atom that it replaces from solid Si, which needn't be in equilibrium with this compound.", "search": "One Si atom was replaced in each of 4 of its planes. At each site, PET-MAD relaxed 32 starts up to 1.5 Å off the site, and DFT the lowest one or two that stayed within 2.4 Å of it and left the other atoms on theirs. Any structure in which whole planes of the film had slid was set aside, even if lower, since these values are for the unfaulted film. The guest may be lower between the atoms, on top of the face, or where a neighbour has filled the site, none of which is sought here, and nor is any barrier.", "known_errors": ["Our check against measurements, mostly quoted ones, had only lone atoms in pure metals, with no halogen and only two on a lattice site. It added the interstitials' zero-point energies. For the deepest H's energy against the enthalpy of solution in the bulk, in 14 cases (H), rev-vdW-DF2 was off by a mean 0.11 eV (24% of their mean size), and by 21% in the changes between them, which met our mark. The first figure is 42% in RPBE, 52% in BEEF-vdW and 23% in r²SCAN+rVV10. For the face's state against the deepest, beside the enthalpy of segregation, in 15 cases (C, S, Si and H), rev-vdW-DF2 was off by a mean 0.29 eV (23% of their mean size), and by 56% in the changes between them, which missed our mark. The first figure is 25% in RPBE, 25% in BEEF-vdW and 30% in r²SCAN+rVV10. Those on a lattice site were off by 0.70 eV (50%) and 0.75 eV (79%), against measurements that we had marked beforehand as weak.", "In random samples, the differences between a case's states and tops moved by a mean 0.01 eV (1% of their mean size) and at most 0.10 eV, in 174 cases, with two more k-points each way in rev-vdW-DF2. Lone atoms' formation energies then moved by a mean 0.01 eV (1% of their mean size) and at most 0.14 eV, in 171 cases. The Bader charges' grid wasn't tested.", "Our DFT code, a second code with its own datasets, differed on the energies between states and tops by a mean 0.02 eV (1% of their mean size) and at most 0.14 eV, in 122 cases, and in r²SCAN+rVV10 by a mean 0.02 eV (1% of their mean size) and at most 0.15 eV, in 122 cases. It didn't repeat the formation energies.", "On lattice sites, a larger slab moved those differences in rev-vdW-DF2 by a mean 0.11 eV (13% of their mean size) and at most 0.53 eV, in 18 cases, and the formation energies by a mean 0.09 eV (5% of their mean size) and at most 0.59 eV, in 20 cases.", "Between the atoms, a larger slab moved those differences in rev-vdW-DF2 by a mean 0.08 eV (4% of their mean size) and at most 0.37 eV, in 9 cases, and the formation energies by a mean 0.05 eV (4% of their mean size) and at most 0.20 eV, in 9 cases.", "With three times the starts, on the same potential, 1 of 119 states and 1 of 15 tops were new or over 0.05 eV lower."], "sites": [{"site_under_the_outermost_atoms_Å": 0.0, "the_guest_lies": "in the site", "formation_energy_eV": {"rev-vdW-DF2": -0.55, "RPBE": -0.47, "BEEF-vdW": -0.57, "r²SCAN+rVV10": -0.48, "range": "0.10 eV, 19% of their mean size", "signs": "agree"}, "energy_over_that_at_4.4_Å_eV": {"rev-vdW-DF2": -2.55, "RPBE": -2.65, "BEEF-vdW": -2.79, "r²SCAN+rVV10": -2.59, "range": "0.24 eV, 9% of their mean size", "signs": "agree"}, "in_rev-vdW-DF2": {"move_off_the_site_Å": 0.67, "height_over_the_clean_face's_outermost_atoms_Å": 0.67, "nearest_neighbours_Å": {"Si": [2.87, 2.88, 3.09, 3.32, 3.34], "W": [2.91, 3.08]}, "bader_charge_e": 0.3, "largest_move_of_a_film_atom_Å": 0.1, "it_and_its_neighbours_Å": "Sn 0.00 0.00 0.67; Si -2.25 1.31 -0.53; Si 2.27 1.31 -0.53; W 0.01 -2.20 -1.24; W 0.01 2.42 -1.23; Si 0.01 0.13 -2.42; Si -2.24 -0.96 -1.58; Si 2.26 -0.96 -1.59"}}, {"site_under_the_outermost_atoms_Å": 0.5, "the_guest_lies": "in the site", "formation_energy_eV": {"rev-vdW-DF2": 0.17, "RPBE": 0.29, "BEEF-vdW": 0.22, "r²SCAN+rVV10": 0.23, "range": "0.12 eV, 53% of their mean size", "signs": "agree"}, "energy_over_that_at_4.4_Å_eV": {"rev-vdW-DF2": -1.83, "RPBE": -1.9, "BEEF-vdW": -2.0, "r²SCAN+rVV10": -1.88, "range": "0.17 eV, 9% of their mean size", "signs": "agree"}, "in_rev-vdW-DF2": {"move_off_the_site_Å": 0.54, "height_over_the_clean_face's_outermost_atoms_Å": 0.02, "nearest_neighbours_Å": {"Si": [2.82, 2.82, 2.84, 2.85], "W": [2.89, 2.89, 3.11]}, "bader_charge_e": 0.15, "largest_move_of_a_film_atom_Å": 0.29, "it_and_its_neighbours_Å": "Sn 0.00 0.00 0.02; Si 0.00 -2.27 -1.66; Si -0.01 2.29 -1.62; Si 2.55 -1.26 -0.02; Si -2.56 -1.26 -0.02; W -2.34 1.15 -1.22; W 2.34 1.15 -1.22; W 0.00 0.02 -3.08"}}, {"site_under_the_outermost_atoms_Å": 2.5, "the_guest_lies": "in the site", "formation_energy_eV": {"rev-vdW-DF2": 2.29, "RPBE": 2.48, "BEEF-vdW": 2.51, "r²SCAN+rVV10": 2.44, "range": "0.22 eV, 9% of their mean size", "signs": "agree"}, "energy_over_that_at_4.4_Å_eV": {"rev-vdW-DF2": 0.29, "RPBE": 0.3, "BEEF-vdW": 0.29, "r²SCAN+rVV10": 0.33, "range": "0.04 eV, 13% of their mean size", "signs": "agree"}, "in_rev-vdW-DF2": {"move_off_the_site_Å": 0.12, "height_over_the_clean_face's_outermost_atoms_Å": -2.41, "nearest_neighbours_Å": {"Si": [2.67, 2.72, 2.73, 2.73, 2.73, 3.17, 3.19, 3.21, 3.24], "W": [2.68, 2.69, 2.74, 2.74, 2.75]}, "bader_charge_e": 0.23, "largest_move_of_a_film_atom_Å": 0.53, "it_and_its_neighbours_Å": "Sn 0.00 0.00 -2.41; Si -0.01 -2.29 -3.79; W -0.02 -2.35 -1.12; W -0.01 2.37 -1.15; Si 2.30 -1.11 -1.48; Si -0.01 2.36 -3.77; Si -0.44 -0.14 0.28; Si -2.35 -1.10 -1.54; W 2.33 1.23 -3.15; W -0.02 0.07 -5.16; W -2.35 1.23 -3.15; Si 2.21 1.22 -0.50; Si 2.27 -1.06 -4.39; Si -2.29 -1.06 -4.40; Si -2.31 1.25 -0.51"}}, {"site_under_the_outermost_atoms_Å": 4.4, "the_guest_lies": "in the site", "formation_energy_eV": {"rev-vdW-DF2": 2.0, "RPBE": 2.18, "BEEF-vdW": 2.22, "r²SCAN+rVV10": 2.11, "range": "0.22 eV, 10% of their mean size", "signs": "agree"}, "in_rev-vdW-DF2": {"move_off_the_site_Å": 0.09, "height_over_the_clean_face's_outermost_atoms_Å": -4.33, "nearest_neighbours_Å": {"W": [2.67, 2.69, 2.74, 2.74, 2.78], "Si": [2.69, 2.69, 2.73, 2.73, 2.93, 3.14, 3.14]}, "bader_charge_e": 0.21, "largest_move_of_a_film_atom_Å": 0.21, "it_and_its_neighbours_Å": "Sn 0.00 0.00 -4.33; W 0.00 -2.35 -3.07; Si -2.35 -1.15 -3.72; Si 2.35 -1.15 -3.72; W 0.00 2.38 -3.07; Si 0.00 2.33 -5.76; Si 0.00 -2.31 -5.79; W 2.33 1.20 -5.11; W -2.34 1.20 -5.11; W 0.00 0.04 -7.11; Si 0.00 0.08 -1.40; Si -2.27 1.15 -2.49; Si 2.27 1.15 -2.49"}}], "run_times": ["rev-vdW-DF2 single points on a crystal at several volumes in VASP, 3 runs (2 to 3 atoms): 327 to 444 s each on 16 vCPUs (AMD EPYC, Intel Xeon).", "RPBE single points on a crystal at several volumes in VASP, 3 runs (2 to 3 atoms): 23 to 76 s each on 16 vCPUs (AMD EPYC, Intel Xeon).", "BEEF-vdW single points on a crystal at several volumes in VASP, 3 runs (2 to 3 atoms): 395 to 552 s each on 16 vCPUs (AMD EPYC, Intel Xeon).", "r²SCAN+rVV10 single points on a crystal at several volumes in VASP, 3 runs (2 to 3 atoms): 250 to 367 s each on 16 vCPUs (AMD EPYC).", "a search with the learned potential PET-MAD, 5 runs (68 atoms): 42 to 108 s each on 16 vCPUs (AMD EPYC).", "rev-vdW-DF2 relaxation of a slab in VASP, with the learned potential PET-MAD choosing the steps, 9 runs (68 atoms): 487 to 919 s each on 16 vCPUs (AMD EPYC, Intel Xeon).", "rev-vdW-DF2 single point on a slab in VASP, with Bader's charges by critic2, 5 runs (68 atoms): 451 to 751 s each on 16 vCPUs (AMD EPYC).", "RPBE, BEEF-vdW and r²SCAN+rVV10 single points on a slab in VASP, 5 runs (68 atoms): 2,226 to 5,011 s each on 16 vCPUs (AMD EPYC, Intel Xeon).", "rev-vdW-DF2 test for spin in VASP, 5 runs (68 atoms): 889 to 1,332 s each on 16 vCPUs (AMD EPYC, Intel Xeon)."]}